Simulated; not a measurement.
{"formula": "CsBiGeS4", "space_group": "P2_1/c", "property": "an insulator's quasiparticle gap, as photoemission measures it", "method": {"name": "G₀W₀, starting from the crystal as relaxed in r²SCAN+rVV10", "program": "dft", "settings": {"start": "PBE"}, "as_run": ["G₀W₀ from PBE, by the DFT code, on the structure that r²SCAN+rVV10 relaxed in the DFT code, with the screening's full dependence on frequency and without spin–orbit coupling or phonons."], "by_quantity": ["band gap, least direct gap: G₀W₀ from PBE"], "in_general": "One step of many-body perturbation theory corrects a starting functional's band edges for screened exchange and correlation. Excitons, phonons and spin–orbit coupling, which usually lower absorption edges, are left out. Started from r²SCAN it averaged 0.1 eV above 24 simple solids' measured gaps, and started from HSE06 0.3, scattering by 0.2. From r²SCAN, shallow filled d levels left gaps too narrow, by 1.4 eV in CuCl and 0.5 in ZnO, probably partly because our basis is incomplete. The DFT code calculates the quasiparticle levels. Our own scripts extrapolate them in plane waves and k-points, interpolate the corrections onto the crystal's denser bands, and for heavy atoms may estimate spin–orbit coupling from its effect in r²SCAN.", "caveats": ["One step of GW depends on its start. From PBE it usually leaves gaps too narrow, most with shallow filled d levels, or where it more than doubles PBE's gap."]}, "notes": ["G₀W₀ from PBE, by the DFT code, on the structure that r²SCAN+rVV10 relaxed in the DFT code, with the screening's full dependence on frequency and without spin–orbit coupling or phonons."], "values": {"band_gap_by_G₀W₀_from_PBE_in_eV": 2.77, "least_direct_gap_by_G₀W₀_from_PBE_in_eV": 2.93, "excess_of_the_least_direct_gap_over_the_band_gap_by_G₀W₀_from_PBE_in_eV": 0.15}, "structure": {"cell": {"a": 6.543, "b": 6.847, "c": 18.995, "beta": 111.41}, "sites": [["Cs", "4e", 0.2103, 0.2523, 0.4667], ["Bi", "4e", 0.3166, 0.7054, 0.2766], ["Ge", "4e", 0.1228, 0.2267, 0.6621], ["S", "4e", 0.1471, 0.1689, 0.7806], ["S", "4e", 0.2267, 0.7547, 0.4096], ["S", "4e", 0.3127, 0.5157, 0.1402], ["S", "4e", 0.3007, 0.008, 0.1496]], "relaxed_in": "r²SCAN+rVV10", "starting_structure": "a measured one from the Crystallography Open Database"}, "notes_on_the_results": {"notes": ["Band gap by G₀W₀: 2.77 eV, indirect, from a point near k = (0.21, 0.17, 0.25) to the zone-boundary point k = (0.5, 0, −1). The least direct gap is 2.93 eV, at the zone-boundary point k = (0.5, 0, −1). Here k is in the reciprocal axes of the conventional cell.", "In PBE, G₀W₀'s two edge states lie 1.84 eV apart. With bare exact exchange in place of PBE's exchange and correlation they would lie 8.0 eV apart, so screening takes back 5.2 eV. The quasiparticles' weights Z are 0.74 at the top and 0.78 at the bottom.", "Convergence: 9 k-points, with the screening and the empty bands cut off at 100 eV, give an unconverged 2.71 eV. Extrapolating the mesh, from 4 and 9 points, changes that by −0.03 eV. Extrapolating the basis, by runs with harder PAW files and cutoffs of up to 260 eV on a coarser mesh, and by a remainder that is fitted to higher cutoffs in small cells, changes it by +0.09 eV. The numerical error is about ±0.06 eV, mostly from the basis.", "Spin–orbit coupling narrows r²SCAN's gap by 0.37 eV."], "on_the_method": {"caveats": ["The numerical error is about ±0.06 eV, mostly from the basis."], "uncertainty_of_the_calculation": {"band gap": "0.06 eV"}}}, "run_times": {"this_calculation": ["G₀W₀@PBE quasiparticle energies with their ground state, 3 runs (28 atoms): from 3.7 min (2 k-points, 1,923 bands, 100 eV screening cutoff) to 10 min (2 k-points, 2,076 bands, 105 eV screening cutoff) on 16 vCPUs (AMD EPYC), summing to 20 min.", "G₀W₀@PBE quasiparticle energies with their ground state, 3 runs (28 atoms): from 4.8 min (9 k-points, 1,923 bands, 100 eV screening cutoff) to 55 min (2 k-points, 7,683 bands, 260 eV screening cutoff) on 60 vCPUs (AMD EPYC), summing to 72 min.", "r²SCAN+rVV10 single point with band energies (28 atoms, 12 k-points, bands at 4 k-points): 6 s on 16 vCPUs (AMD EPYC).", "r²SCAN single point (28 atoms, 12 k-points): 18 s on 4 vCPUs (Intel Xeon).", "r²SCAN single point (28 atoms, 60 k-points): 11 s on 16 vCPUs (AMD EPYC).", "r²SCAN single point with band energies, 2 runs (28 atoms, 12 k-points): 23 s (bands at 27 k-points) and 27 s (bands at 58 k-points) on 16 vCPUs.", "r²SCAN single point with band energies (28 atoms, 12 k-points, bands at 2 k-points): 21 s on 4 vCPUs (Intel Xeon).", "r²SCAN+SOC single point with band energies (28 atoms, 12 k-points, with a search for the band edges over many further k-points): 59 s on 16 vCPUs (AMD EPYC).", "Together these used 79 vCPU-hours."]}}